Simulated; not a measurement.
{"formula": "BiSc(BO3)2", "space_group": "R-3", "property": "point defect", "of": {"defect": "Bi vacancy"}, "method": {"name": "HSE06 supercell at one k-point, with the atoms held where r²SCAN left them after a search in PBEsol, and corrected for its size", "program": "VASP 6.6.1, with our DFT code for the band gap and the permittivities, and pydefect 0.10.1 for the correction", "known_error": "This sort of defect wasn't checked systematically, but donors' levels deeper than 0.1 eV were 0.3 eV from measured ones on average, and anion vacancies' 0.5 eV; it binds localised holes less deeply than our study in r²SCAN, by up to 2 eV in the widest gaps."}, "notes": ["Charges from +1 to −3 were calculated, in a supercell of 80 atoms whose images lie 9.9 Å apart. There, at one mean-value k-point, away from Γ, VASP relaxed 27 defect structures with PBEsol, and then, with r²SCAN, the best at each charge that the defect held. A relaxation stops, often at its first step in the second functional, once it is predicted to gain under 4 meV more in the first or 8 meV in the second, and that gain is counted. One that runs out of steps may have up to 50 meV left. The size correction (after Kumagai and Oba) uses a static permittivity of 19 to 22 by axis.", "Only the nearest neighbours are listed, so longer bonds may be left out.", "In such a compound of Bi, HSE06's gap may be too wide as well as too narrow, and the levels' depths err with it.", "The remaining notes are on the crystal's structure and ground state.", "With spin–orbit coupling a gap in r²SCAN is usually too narrow, so it needn't be nearer the real one than the gap without."], "caution": "Some of these results are doubtful; see the notes after them.", "structure": {"cell": {"a": 4.949, "c": 16.133}, "sites": [["Bi", "3a", 0, 0, 0], ["Sc", "3b", 0, 0, 0.5], ["B", "6c", 0, 0, 0.2438], ["O", "18f", 0.0341, 0.2937, 0.2448]], "relaxed_in": "r²SCAN", "starting_structure": "a calculated one, made by putting other elements into a structure from the Materials Project or the Crystallography Open Database and relaxing it with the learned potential PET-OMat"}, "values": {"host_band_gap_eV": 5.13, "stable_charges": [1, -1, -3], "transition_levels": [{"charges": "+1/-1", "above_valence_band_eV": 0.67, "below_conduction_band_eV": 4.46}, {"charges": "-1/-3", "above_valence_band_eV": 0.83, "below_conduction_band_eV": 4.29}]}, "ground_state": {"method": "r²SCAN", "program": "our DFT code", "energy_above_hull_meV_per_atom": 0, "magnetic_order": "none"}, "notes_on_the_results": {"notes": ["VASP then ran HSE06 on five of the defect's structures and on the perfect cell, with the atoms held. Those are the states that were stable in r²SCAN or might become so, and the hybrid hasn't tested any other charge. The valence-band top is the perfect cell's highest level, moved by r²SCAN's step from its k-point to the true top, and the gap of 5.1 eV is HSE06's by our DFT code. These values leave out spin–orbit coupling, which narrows the ground state's gap by 0.79 eV.", "As the Fermi level rises through the gap, the defect's charge goes from +1 to −1, then −3. (+1/−1) lies 0.67 eV above the valence-band top and 4.46 eV below the conduction-band bottom. It takes more than one electron at once (negative U), and there the charge 0 lies 0.22 eV higher. (−1/−3) lies 0.83 eV above the valence-band top and 4.29 eV below the conduction-band bottom. It takes more than one electron at once (negative U), and there the charge −2 lies 0.15 eV higher.", "Counting from the valence-band top, the study from r²SCAN's energies, in the same gap, has (+1/−2) unsettled at 0.42 eV; (−2/−3) at 1.31 eV. That study's energy at a charge of −2 isn't plain r²SCAN's, whose self-interaction tends to spread a carrier. The trapped hole's energy is taken from its orbital, as calculated in the same structure without that carrier.", "At a charge of −3, its 6 nearest O (at first 2.40 Å away) move about 0.15 Å outwards. At a charge of −1, one O atom nearby moves 1.8 Å, and then has 1 O at 1.45 Å and 1 B at 1.54 Å, while one other O atom moves 1.5 Å towards the site. At a charge of +1, one O atom nearby moves 2.3 Å, into the empty site, and then has 2 O at 1.43 to 1.54 Å.", "At a charge of +1, HSE06 leaves a force of 1.1 eV/Å, net of any in the perfect cell, on an atom, so that state might gain up to some tenths of an eV by relaxing. With self-interaction taken out, the study in r²SCAN traps a hole 1.31 eV from the valence-band top, at a charge of −2. Methods can differ by half an eV or more on such a carrier, even on one structure.", "At a charge of +1 at least one starting structure didn't settle, or rearranged the whole cell, and is left out. At a charge of −1 or above, the vacancy's holes can bond the anions around it in many ways. So further starting structures brought those anions together, or moved one towards the empty site. The most promising new structures, if any, were also relaxed in r²SCAN, and count where it finds them clearly lower. A still lower one isn't ruled out.", "The remaining notes are on the crystal's structure and ground state.", "Without spin–orbit coupling, a wide gap in r²SCAN of an oxide of Bi is typically within about 10% of the measured edge of absorption."]}, "run_times": {"this_property": ["Our DFT code, r²SCAN single point (10 atoms, 98 k-points): 6 s on 4 vCPUs (AMD EPYC).", "Our DFT code, HSE06 single point with band energies (10 atoms, 4×4×4 k-mesh, bands at 2 k-points): 20 s on 16 vCPUs (AMD EPYC).", "Our DFT code, r²SCAN single point with band energies (10 atoms, 196 k-points, bands at 4 k-points): 7 s on 4 vCPUs (AMD EPYC).", "Our DFT code, r²SCAN DFPT Γ-point phonons, permittivity and Born charges with their ground state (10 atoms, 98 k-points, further k-points of its own for the field's response): 19 s on 16 vCPUs (AMD EPYC).", "pydefect, finite-size charge corrections, 38 runs: 2 to 4 s each on 4 vCPUs, summing to 93 s.", "Its runs, timed or not, include those on the perfect crystal, and the semilocal search for the defect's structures."]}}